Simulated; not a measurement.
{"formula": "LiV4Ru5", "space_group": "P4/mmm", "property": "relaxed structure and formation energy", "method": {"name": "r²SCAN", "program": "dft", "known_error": "On magnetic metals in our tests, it missed measured formation enthalpies by 0.08 eV per atom and volumes by 2% on average. Its competing phases and elements may have used any of our builds. Put on one zero, their energies agreed within 0.13 meV per atom in nine of ten, but about one magnetic run in fifty ended in another state."}, "notes": ["A learned potential took the relaxation's first steps, and DFT finished it. No distortion of lower symmetry was looked for, except any that an order of spins or orbitals brings, so the crystal may be unstable against one.", "The hull is built from a list of measured and predicted phases of these elements, in the same method. Most of those were relaxed by a learned potential and then loosely by DFT, which in a few left the potential's cell as it was.", "In our tests the cohesive energies of 22 transition metals missed by 0.4 eV per atom on average, and a compound carries its elements' errors in proportion.", "The states at the Fermi level are averaged over about 0.1 eV.", "A label such as V1 counts that element's sites, in the structure's order.", "The formation energy is relative to bcc Li, bcc V and hcp Ru.", "Our list of phases has no other structure of this formula, so none was compared."], "caution": "Some of these results are doubtful; see the notes after them.", "structure": {"cell": {"a": 2.979, "c": 14.806}, "sites": [["Li", "1a", 0, 0, 0], ["V", "2g", 0, 0, 0.1879], ["V", "2g", 0, 0, 0.3967], ["Ru", "1d", 0.5, 0.5, 0.5], ["Ru", "2h", 0.5, 0.5, 0.1013], ["Ru", "2h", 0.5, 0.5, 0.2988]], "relaxed_in": "r²SCAN", "before_relaxation": {"source": "a calculated one from the Alexandria database", "space_group": "P4/mmm", "cell": {"a": 2.999, "c": 14.932}, "sites": [["Li", "1a", 0, 0, 0], ["V", "2g", 0, 0, 0.1881], ["V", "2g", 0, 0, 0.3964], ["Ru", "1d", 0.5, 0.5, 0.5], ["Ru", "2h", 0.5, 0.5, 0.1012], ["Ru", "2h", 0.5, 0.5, 0.2991]]}}, "values": {"formation_energy_eV_per_atom": -0.28, "energy_above_hull_meV_per_atom": 37, "cohesive_energy_eV_per_atom": 5.45, "band_gap_eV": 0.0, "states_at_fermi_level_per_eV_per_atom": 0.64, "unenhanced_sommerfeld_coefficient_mJ_per_K2_per_mol_of_atoms": 1.51, "density_g_per_cm3": 9.05, "volume_Å3_per_atom": 13.14, "magnetic_order": "ferromagnetic", "kind_of_order_is_decided_in_this_method": false, "net_moment_μB_per_formula_unit": 0.98, "dimensions_of_bonding": 3, "is_polar": false, "nearest_neighbours_Å": {"V–Ru": 2.47, "Li–Ru": 2.59}, "neighbours": {"Li": "8 Ru at 2.59 Å, 2 V at 2.78 Å and 4 Li at 2.98 Å", "V1": "8 Ru (4 at 2.47 and 4 at 2.67 Å), 1 Li at 2.78 Å and 5 V (4 at 2.98 and 1 at 3.09 Å)", "V2": "8 Ru (4 at 2.56 and 4 at 2.60 Å) and 6 V (4 at 2.98, 1 at 3.06 and 1 at 3.09 Å)", "Ru1": "8 V at 2.60 Å and 6 Ru at 2.98 Å", "Ru2": "4 V at 2.47 Å, 4 Li at 2.59 Å and 6 Ru (1 at 2.92, 4 at 2.98 and 1 at 3.00 Å)", "Ru3": "8 V (4 at 2.56 and 4 at 2.67 Å) and 6 Ru (1 at 2.92 and 5 at 2.98 Å)"}, "lowest_mixture_of_other_formulas": [{"formula": "LiV5Ru6", "space_group": "Cmmm", "share_of_atoms": 0.96, "formation_energy_eV_per_atom": -0.33, "structure_is_by_analogy": true}, {"formula": "Li", "share_of_atoms": 0.02}, {"formula": "Ru", "share_of_atoms": 0.02}], "energy_above_that_mixture_meV_per_atom": 37}, "notes_on_the_results": {"notes": ["The relaxed crystal is itself among the listed phases, one from Alexandria.", "The magnetic order is undecided, since the lowest states are too close to rank with confidence. DFT often gives a metal weak moments that the real one lacks, so this one's may not be real."]}, "run_times": {"relaxation_and_ground_state": ["The learned potential PET-OMat, first guess at the structure, which DFT may not use (10 atoms): 9 s on 4 vCPUs (AMD EPYC).", "r²SCAN single point, 10 runs (10 atoms): from 9 s (288 k-points, light settings) to 41 s (676 k-points, spin-polarised) on 4 vCPUs (Intel Xeon), summing to 3.6 min.", "r²SCAN single point, 5 runs (20 atoms, spin-polarised): from 16 s to 68 s (both of those: 144 k-points, light settings) on 16 vCPUs (Intel Xeon), summing to 2.7 min.", "r²SCAN relaxation, 4 runs (10 atoms): from 8 s (324 k-points, 7 steps) to 27 s (676 k-points, spin-polarised, 5 steps) on 16 vCPUs (Intel Xeon), summing to 59 s.", "r²SCAN single point, 6 runs (20 atoms, 144 k-points, spin-polarised, light settings): 27 to 58 s each on 16 vCPUs, summing to 4.2 min.", "r²SCAN single point with band energies (10 atoms, 676 k-points, bands at 169 k-points, spin-polarised): 23 s on 16 vCPUs (Intel Xeon).", "Together these used 2.4 vCPU-hours."]}}